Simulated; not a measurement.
{"film": "amorphous InGaZnO₄", "defect": "one H in an oxygen vacancy", "method": "Plane-wave PAW DFT in VASP 6.6.1, with the potentials In_d, Ga_d_GW, Zn, O and H, at 450 eV, in a periodic amorphous cell of about 72 metal atoms, made self-consistent at the one k-point (¼, ¼, ¼). Each run begins with a rough one in PBEsol, which in a charged cell gives a BRMIX warning, as it starts from neutral atoms. Every run is a single point at a structure that r²SCAN relaxed in our DFT code, in a cell that a learned potential had quenched. A defect's structure is a minimum from a search about one site. It needn't be the lowest there, nor its charge the stable one. The cell has one defect for about 100 O, and a uniform background cancels any charge. Its O are matched to the perfect film's by the least movement, which also names any vacant site, and a distance from the defect is from the nearest of that site and its H. r²SCAN and LAK are meta-GGAs, and HSE06 is a screened hybrid. A shift is a core electron's binding energy, as XPS sees it, less its element's mean in the perfect cell. An initial-state shift has no hole, and is that of the depth of r²SCAN's 1s level, for the metals too. A shift with the hole comes from the cost in total energy of taking an electron from one atom's O 1s, In 3d, Ga 2p or Zn 2p shell and out of the cell, while the valence electrons relax, without spin, and the atoms and the other core electrons are held. That cost less the 1s level's depth is set against its mean over eight O, or two atoms of that metal, drawn at random from the perfect cell, and the difference is added to the initial-state shift. A defect's cell is aligned with the perfect one on the levels of the half of the atoms that lie furthest from the defect. The atoms described are any hydroxyl's O, the nearest metal to any H on metal and, where electrons are trapped, the nearby metal or pair of metals whose spheres gain most s electrons in r²SCAN. Beside an H, those must also match the metals that hold the electrons in our DFT code. If that leaves no O or no metal, the most changed one is added, which is that within 4 Å whose 1s level the defect moves most, up or down. In, Ga and Zn count as bonded to O within 2.65, 2.35 and 2.5 Å, and to H within 2.45, 2.2 and 2.25, and H to O within 1.3.", "film's_making": "The film is modelled by 8 cubic, periodic and stoichiometric cells of 168 atoms, with no surface and no hydrogen of their own. A learned potential cooled each from a melt, at 10 K/ps from 1,900 to 700 K, at no pressure. r²SCAN relaxed the cells to zero pressure, though a cube keeps a shear stress of about 1 GPa, and aged them: it put a vacancy (neutral, and +2) or a proton at each O, or a hydride beside each metal atom, relaxed, undid that and relaxed again, and kept any form that was over 0.04 eV lower with no O–O or metal–metal bond. A wider search can still find lower ones. A sputtered or ALD film isn't made so, and its structure may differ.", "known_errors": "An initial-state shift can have the wrong sign beside a defect: in our first 450 or so defects, r²SCAN's hole added 0.4 to 1.0 eV at a hydroxyl, and took 0.3 to 1.0 eV from a metal with trapped electrons, 0.2 ± 0.1 from a hydride's metal and 0.1 ± 0.2 from an O beside a vacancy. Beside a charged defect that was alone, with no free carriers, the shifts would be roughly 0.2 eV higher for each positive charge and lower for each negative one, which can be 100% of them, and that isn't added. The few drawn atoms leave the zero of the shifts with a hole unsure by about 0.04 eV, or 8% of a shift of 0.5 eV. In five defects' cells, a cutoff of 600 eV or four k-points moved r²SCAN's shifts by at most 0.01 eV, or 2% of their mean size. Between gases, such shifts were within about 5% of those of PySCF with all electrons, though each metal had only two or three gases. No larger cell was tried, and no second code has repeated a film.", "lab_check": "Against hydroxyls' measured O 1s shifts in eight crystalline hydroxides and oxyhydroxides, r²SCAN's were 14% (0.16 eV) off on average, mostly too small, which passes our bar of 25%. LAK's and HSE06's were 12% off. In amorphous InGaZnO₄, ZnGa₂O₄ and ZnAl₂O₄, seven separations of O 1s from a metal's line, less the same in that metal's own oxide, were 92% (0.23 eV) off in r²SCAN, which misses that bar, though the sources themselves scatter by 0.1 to 0.3 eV. The shifts of metal–metal bonds in GaSe and InSe had the right sign and were 33% too small, but are too few for a test. No shift at a vacancy or a hydride was checked.", "series": "XPS shifts: single H atoms in oxygen vacancies in amorphous InGaZnO₄", "cell": {"name": "cell 1, site 77", "atoms_with_no_defect": "In24 Ga24 Zn24 O96", "side_Å": 12.93, "film's_density_g/cm³": 5.84}, "charge": "+1", "hydrogen_is": "H on metal", "metals_about_the_vacant_site_in_the_perfect_film": "In2Zn2", "atoms_within_4_Å_of_the_defect_or_described_below,_by_their_numbers_in_this_cell,_xyz_in_Å": "the vacant site: -0.07 0.00 0.27; H 167: 0.00 0.00 0.00; Zn 69: 1.06 1.48 0.43; In 7: -0.82 -1.44 -0.87; In 8: -1.80 1.08 1.57; Zn 68: 1.08 -1.10 2.17; O 157: -0.64 -0.35 2.81; O 82: 2.27 0.53 1.57; O 129: -0.59 -2.59 1.02; O 95: -0.28 2.53 1.52; O 101: -1.80 -0.19 -2.25; O 108: 0.94 2.77 -1.00; O 144: -2.25 2.19 -0.23; O 135: -3.10 -0.50 1.01; O 159: 2.31 -2.01 -1.12; O 90: 2.95 0.99 -1.18; O 72: 0.03 -2.45 -2.69; Zn 49: -2.59 1.55 -2.09; O 142: 2.36 -2.48 1.80; O 127: -2.64 -2.58 -1.22; In 15: -0.86 3.73 -0.67; In 0: -1.45 -2.37 3.11", "atoms": [{"line": "O 1s of atom 157", "is": "the most changed O within 4 Å", "neighbours_(and_how_many_O_each_metal_has)": "Zn at 1.98 Å (4 O), In at 2.19 Å (6 O), In at 2.23 Å (5 O), In at 2.24 Å (6 O)", "from_the_defect_Å": 2.63, "in_the_perfect_film": "Zn at 2.08 Å (5 O), In at 2.15 Å (6 O), In at 2.17 Å (6 O), In at 2.24 Å (6 O)", "moved_from_there_Å": 0.11, "initial-state_shift_in_r²SCAN_eV": 0.14, "of_which_the_change_from_the_perfect_film_eV": 0.41, "shift_with_the_hole_eV": {"r²SCAN": -0.13, "LAK": -0.14, "HSE06": -0.14}}, {"line": "Zn 2p of atom 69", "is": "the nearest metal to an H on metal", "neighbours": "O at 1.92, 1.93 and 2.02 Å; H at 1.87 Å; nearest metal Ga at 2.93 Å", "from_the_defect_Å": 1.87, "in_the_perfect_film": "O at 1.93, 1.95, 1.97 and 2.06 Å; nearest metal Ga at 2.89 Å", "moved_from_there_Å": 0.11, "initial-state_shift_in_r²SCAN_eV": 0.52, "of_which_the_change_from_the_perfect_film_eV": 0.8, "shift_with_the_hole_eV": {"r²SCAN": 0.21, "LAK": 0.2, "HSE06": 0.18}}], "other_atoms_within_4_Å": {"columns": "the atom (and its neighbours), its distance from the defect in Å, its initial-state shift in r²SCAN, and the change in that from the perfect film, in eV", "rows": ["In 7 (4 O and 1 H, was 5 O) 1.87 0.54 0.47", "In 8 (5 O, was 6 O) 2.41 -0.12 0.46", "Zn 68 (4 O, was 5 O) 2.49 0.49 0.55", "O 82 (GaZn3) 2.74 0.06 0.23", "O 129 (In2Ga, was In2GaZn) 2.74 0.19 0.17", "O 95 (In3Zn) 2.83 -0.24 0.24", "O 101 (In2Zn) 2.88 -0.44 0.07", "O 108 (InGaZn) 3.09 -0.14 0.19", "O 144 (In2Zn2) 3.13 -0.19 0.19", "O 135 (InGaZn) 3.15 -0.55 0.18", "O 159 (InGa2) 3.26 0.19 0.01", "O 90 (InGaZn) 3.32 -0.17 0.07", "O 72 (In2Ga) 3.63 0.22 0.02", "Zn 49 (4 O) 3.67 -0.28 0.08", "O 142 (InGaZn) 3.80 -0.23 0.01", "O 127 (In3Zn) 3.88 0.08 -0.03", "In 15 (6 O) 3.89 -0.13 0.13", "In 0 (6 O) 3.94 0.15 0.12"]}, "initial-state_shifts_in_r²SCAN_of_the_cell's_95_O": {"mean_change_from_the_perfect_film_of_the_13_within_4_Å_eV": 0.14, "greatest_eV": {"here": 0.89, "at_the_same_sites_in_the_perfect_film": 0.9}, "number_over_+0.8_eV": {"here": 1, "at_the_same_sites_in_the_perfect_film": 1}}, "rough_addition_to_the_shifts_beside_the_defect_if_it_were_alone,_with_no_background_or_free_carriers,_as_a_point_charge_in_the_film's_calculated_static_permittivity_eV": 0.2, "mean_seconds_for_one_hole_on_16_vCPUs,_with_the_last_two_starting_from_r²SCAN's_orbitals": {"the start in PBEsol": 222, "r²SCAN": 354, "LAK": 387, "HSE06": 2166}, "run_times": ["r²SCAN ground state, with core levels and field gradients, in VASP, 2 runs (168 atoms): 468 to 577 s each on 16 vCPUs (AMD EPYC, Intel Xeon).", "single points with a core hole in r²SCAN, then LAK, then HSE06, in VASP, 2 runs (168 atoms): 2,355 to 3,907 s each on 16 vCPUs (AMD EPYC, Intel Xeon).", "LAK ground state, with core levels and field gradients, in VASP (168 atoms): 1,275 s on 16 vCPUs (AMD EPYC).", "HSE06 ground state, with core levels and field gradients, in VASP (168 atoms): 3,889 s on 16 vCPUs (AMD EPYC)."]}